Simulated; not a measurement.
{"formula": "TiGeO4", "space_group": "P2_1/c", "property": "point defect", "of": {"defect": "Sb on Ge's site"}, "method": {"name": "r²SCAN supercell at one k-point, searched from several starting structures in PBEsol, relaxed in VASP, given its energies by single points in our DFT code, corrected for its size, and set against HSE06's band edges", "program": "VASP 6.6.1 for the supercells' structures, with our DFT code for their energies, our DFT code for the band edges and the permittivity, and pydefect 0.10.1 for the correction", "known_error": "Twenty donors' levels were 0.15 eV from measured ones on average, but the seven deeper than 0.1 eV were 0.4 off and the worst 1.4; formation energies were 0.5 eV off for Schottky and Frenkel pairs, nearly all in halides, and a like calculation of neutral oxygen vacancies was 0.8 eV off. All those tests but the oxygen vacancies' had VASP's energies for the supercells, and not our DFT code's. The cells weren't relaxed again in our DFT code, which would usually change the energies only slightly. A capture's relaxation and emission peak are more sensitive to that."}, "notes": ["Charges from +1 to −1 were calculated, in a supercell of 96 atoms whose images lie 10.7 Å apart. There, at one mean-value k-point, away from Γ, VASP relaxed ten defect structures with PBEsol, and then, with r²SCAN, the best at each charge that the defect held. A relaxation stops, often at its first step in the second functional, once it is predicted to gain under 4 meV more in the first or 8 meV in the second, and that gain is counted. One that runs out of steps may have up to 50 meV left. The size correction (after Kumagai and Oba) uses a static permittivity of 33 to 188 by axis.", "Only the nearest neighbours are listed, so longer bonds may be left out. In such a compound of Ti, HSE06's gap may be too wide as well as too narrow, and the levels' depths err with it. The edges' error also passes into the formation energies of charged states, and of those with a shallow or localised carrier.", "The remaining notes are on the crystal's structure and ground state.", "The gap in r²SCAN is typically 20 to 30% too narrow, by our tests."], "caution": "Some of these results are doubtful; see the notes after them.", "structure": {"cell": {"a": 5.373, "b": 4.492, "c": 5.347, "beta": 113.47}, "sites": [["Ti", "2a", 0, 0, 0], ["Ge", "2d", 0.5, 0, 0.5], ["O", "4e", 0.1603, 0.1864, 0.3554], ["O", "4e", 0.3534, 0.7023, 0.6571]], "relaxed_in": "r²SCAN", "starting_structure": "a calculated one from the Alexandria database"}, "values": {"host_band_gap_eV": 3.22, "stable_charges": [1, 0], "further_charges_may_be_stable": true, "transition_levels": [{"charges": "+1/0", "above_valence_band_eV": 3.0, "below_conduction_band_eV": 0.22, "kind": "electron localised at the defect"}], "formation_energy_with_fermi_level_at_valence_band_top_eV": {"+1": -2.33, "0": 0.67}, "formation_energy_with_fermi_level_in_mid_gap_eV": -0.72, "growth_for_these_energies": {"favours_the_defect": "most", "chemical_potentials_from_elements_at_0_K_eV": {"Sb": -2.3, "Ge": -3.25}, "in_equilibrium_with": ["the phases into which the crystal would decompose, in its place", "solid GeO₂ from the Materials Project", "solid SbO₂ from the Materials Project"]}, "unpaired_electrons": {"+1": 0, "0": 1}, "capture_of_a_carrier": {"charge_before": 0, "captures": "hole", "zero_phonon_line_eV": 3.0, "relaxation_energy_eV": 0.66, "mean_phonon_energy_meV": 86, "huang_rhys_factor": 7.6, "classical_barrier_to_nonradiative_capture_eV": 2.08, "emission_peak_if_radiative_eV": 2.34, "emission_width_at_300_K_eV": 0.58}}, "ground_state": {"method": "r²SCAN", "program": "our DFT code", "energy_above_hull_meV_per_atom": 46, "magnetic_order": "none"}, "notes_on_the_results": {"notes": ["Aligned by the mean electrostatic potential, HSE06's valence-band top lies 0.76 eV below r²SCAN's, and its conduction-band bottom 0.53 eV above r²SCAN's, whose gap is 1.93 eV with the supercell's settings. Unless it is said below, a deep level stays put while those edges move, so its depth changes by that edge's shift.", "The formation energies and levels are from single points in our DFT code with r²SCAN, at the same k-point, on the structures that VASP relaxed: the perfect cell's and the defect's at a charge of +1, and also as the trapped electron distorts it. The elements' energies are our DFT code's too, as the chemical potentials are. The structures, the spins, the orbitals that decide which states count and the relaxation that follows a capture are VASP's. So are r²SCAN's own gap and band edges above.", "At the level (+1/0) the electron is localised on a single Ti (one with 6 O neighbours). Its energy is taken from the orbital that it fills, in the distorted cell with that orbital empty, since r²SCAN would spread it out, and moves with the conduction-band bottom from r²SCAN to HSE06. It isn't known whether the defect can turn negative, since no starting structure put a second electron into the first one's distortion.", "At a charge of +1, it has 6 O at 1.95 to 1.98 Å, where Ge had 6 O at 1.87 to 1.91 Å. At a charge of 0 the defect has the localised electron. 83% of its orbital is on one Ti. The Ti's 6 bonds to O, of 1.90 to 2.01 Å, lengthen by between 0.02 and 0.08 Å.", "These energies put the crystal 46 meV per atom above its competing phases of other formulas, so it is taken as level with them, which narrows the chemical potentials' range or fixes them.", "At a charge of 0 the defect can capture a hole from the valence-band top, which frees 3.00 eV. The atoms then move, by 1.1 amu^½ Å in mass-weighted distance, and give 0.66 eV to phonons, so the emission peaks at 2.34 eV. Of that relaxation, 0.32 eV is the correction for the cell's size, mostly for the ions' polarisation beyond it. The motion and its forces are only those within the cell. By the forces that set off that motion, the phonons' mean energy is 86 meV, and so the Huang–Rhys factor is 7.6. That makes the band 0.56 eV wide at half its height in the cold, and 0.58 eV at 300 K. The two states' parabolas cross 2.1 eV up, which is the classical barrier to capture without light. Any error in HSE06's gap passes into these energies. Stiff modes rule the phonons' mean energy, so the Huang–Rhys factor is a lower bound. In our tests in GaN, this method's emission peaks were 0.15 to 0.9 eV too low.", "At a charge of −1 the extra electrons spread widely from each of the search's usual starting structures that settled in PBEsol, whose conduction band lies too low. So four distorted starting structures were relaxed again at a k-point where that band lies 0.07 eV higher. None gave a settled structure with those electrons localised in the gap. A DX centre isn't ruled out.", "O₂ is taken as no richer than at 1000 K and 1 bar, and all else is at 0 K. With the Fermi level less than 2.33 eV above the valence-band top its energy is below zero, so it would form until it had pushed the Fermi level back."]}, "run_times": {"this_property": ["Our DFT code, r²SCAN single point (12 atoms, 72 k-points): 7 s on 4 vCPUs (Intel Xeon).", "Our DFT code, HSE06 single point with band energies (12 atoms, 90 k-points, bands at 1 k-point): 43 s on 16 vCPUs (Intel Xeon).", "Our DFT code, r²SCAN single point with band energies (12 atoms, 160 k-points, bands at 4 k-points): 13 s on 4 vCPUs (Intel Xeon).", "Our DFT code, r²SCAN DFPT Γ-point phonons, permittivity and Born charges with their ground state (12 atoms, 120 k-points, further k-points of its own for the field's response): 38 s on 16 vCPUs (AMD EPYC).", "Our DFT code, r²SCAN DFPT Γ-point phonons with their ground state (12 atoms, 480 k-points): 62 s on 16 vCPUs (AMD EPYC).", "pydefect, finite-size charge corrections, 18 runs: 2 to 3 s each on 4 vCPUs (AMD EPYC), summing to 43 s.", "Our DFT code, r²SCAN single point, 3 runs (96 atoms, 1 k-point): from 60 s (charged cell) to 2.5 min on 4 vCPUs (Intel Xeon), summing to 4.5 min.", "Our DFT code, r²SCAN single point with band energies (12 atoms, 160 k-points, bands at 18 k-points): 21 s on 4 vCPUs (Intel Xeon).", "Its runs, timed or not, include those on the perfect crystal, and any on an element, but not those behind its hull of competing phases."]}}